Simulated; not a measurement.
{"formula": "Ta5FeRu4", "space_group": "P4/mmm", "property": "magnetocrystalline anisotropy and orbital moments", "method": {"name": "r²SCAN with spin–orbit coupling, in the projected form, by second variation, summed by tetrahedra", "program": "dft", "known_error": "On 20 ferromagnetic metals in our tests, given their measured structures and orders, it had the measured easy direction for 16 and the anisotropy constant within a factor of two for 10, but another order can reverse its sign. r²SCAN has no unique form for spins that can tilt. On 60 random magnets with small cells, in the DFT code but with smearing, older PAW data and coarser k-meshes, the spin–orbit part in its multicollinear form, which we trust less, differed from the projected form's by a median of 21%, and had the other sign for 6. In the projected form, second variation came within 10% of self-consistent runs for 56 of the 58 of those that had both."}, "notes": ["With so heavy an element, second variation can be a third off a self-consistent result.", "The anisotropy is for 0 K, and includes the dipolar energy. We haven't tested the orbital moments against measurements.", "An element's sites are numbered as they come in the structure.", "The remaining notes are on the crystal's structure and ground state.", "r²SCAN puts the magnetic metals Cr, Fe and Co too low in energy beside many of their compounds, so one that has been made can seem unstable, most of all where that element is among its competing phases.", "r²SCAN can give a metal moments that are too large, or that the real one lacks, and can choose the wrong order."], "values": {"anisotropy_constant_MJ_per_m3": 0.69, "anisotropy_energy_meV_per_magnetic_atom": 0.67, "easy_axis": "c", "direction_is_clear_of_the_k_point_error": true, "spin_magnetisation_T": 0.09, "orbital_moments_μB": {"spins along c": {"Ta1": 0.003, "Ta2": 0.001, "Ta3": 0.003, "Fe": 0.072, "Ru1": 0.005, "Ru2": -0.001}, "spins along a": {"Ta1": 0.0, "Ta2": -0.004, "Ta3": 0.007, "Fe": 0.062, "Ru1": 0.019, "Ru2": 0.005}}}, "structure": {"cell": {"a": 3.074, "c": 16.428}, "sites": [["Ta", "1a", 0, 0, 0], ["Ta", "2g", 0, 0, 0.2052], ["Ta", "2g", 0, 0, 0.4075], ["Fe", "1d", 0.5, 0.5, 0.5], ["Ru", "2h", 0.5, 0.5, 0.1119], ["Ru", "2h", 0.5, 0.5, 0.3044]], "relaxed_in": "r²SCAN", "starting_structure": "a calculated one from the Alexandria database"}, "ground_state": {"method": "r²SCAN", "program": "dft", "energy_above_hull_meV_per_atom": 49, "magnetic_order": "ferromagnetic"}, "notes_on_the_results": {"notes": ["Spin–orbit coupling is added to the collinear state by second variation. In r²SCAN the spin moments within atomic spheres are Ta1 −0.03, Ta3 −0.10, Fe 1.97, Ru1 −0.22, Ru2 0.04 μB.", "The easy axis is c. Spins at right angles to it, along a, cost 0.67 meV per magnetic atom more, so K = 0.69 MJ/m³, to within about 0.04 from the k-points and how they are summed.", "In meV per magnetic atom, the energy along a less that along c is made of +0.77 from spin–orbit coupling in second variation with smearing, −0.07 from removing the smearing and −0.03 from the dipolar fields between the atoms (without a sample's shape). Half the change in each element's spin–orbit energy is Ta +0.77, Fe +0.00, Ru −0.01. That splits what two elements cause together equally between them, and would add up to the first part if second order were exact.", "Orbital moments are means over a site's atoms, projected on orthogonalised (Löwdin) atomic orbitals, in second variation, and positive where parallel to the atom's spin.", "The anisotropy field 2|K|/M would be 19.6 T and the hardness 10.53, but no field, magnetic hardness or energy product is given as a value where μ₀M is under 0.2 T.", "The dipolar part is summed over the spin density of the run without spin–orbit coupling. It leaves out each atom's field on itself, taking an atom to be all the points that lie nearest to it.", "In its projected form, r²SCAN sees the spin density only along the direction that is being tested, so a tilt of the spins away from that direction has no exchange field.", "The finest k-mesh has 2,304 points. The directions' energies are summed on it by tetrahedra, which have no smearing but converge more slowly with the k-mesh. The density, the spin and orbital moments and the elements' shares have a Gaussian smearing of 0.1 eV. The PAW data and the cutoff, of 561 eV, are the defaults of the DFT code."]}, "run_times": {"this_property": ["r²SCAN single point (10 atoms, 288 k-points, spin-polarised): 54 s on 4 vCPUs (Intel Xeon).", "NumPy and SciPy, dipolar sum over the spin density: 7 s on 4 vCPUs (Intel Xeon).", "r²SCAN single point with force-theorem magnetic anisotropy, continued from the converged state (10 atoms, 288 k-points, 2,304-point k-mesh for the non-self-consistent bands, spin-polarised): 7.3 min on 4 vCPUs (Intel Xeon).", "Together these used 33 vCPU-minutes."]}}